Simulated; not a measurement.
{"formula": "GaCr2V2S8", "space_group": "Imm2", "property": "band gap", "method": {"name": "HSE06, without phonons or spin–orbit coupling", "program": "dft", "known_error": "In our tests on 44 magnetic insulators of 3d metals, HSE06 missed the measured gap, mostly an edge of absorption, by 0.7 eV on average, and was usually too wide."}, "notes": ["The least direct gap is taken within one spin.", "HSE06 can open a false gap in a magnetic chalcogenide, pnictide or intermetallic compound of V, Cr, Fe, Co or Ni that is really a metal, or make a real gap far too wide: in one of our tests three times the measured one.", "Coordinates of k are in the reciprocal axes of the conventional cell.", "The remaining notes are on the crystal's structure and ground state.", "r²SCAN can give a metal moments that are too large, or that the real one lacks, and can choose the wrong order."], "caution": "Some of these results are doubtful; see the notes after them.", "structure": {"cell": {"a": 6.952, "b": 7, "c": 9.85}, "sites": [["Ga", "2a", 0, 0, 0], ["Cr", "4d", 0, 0.2359, 0.3748], ["V", "4c", 0.2179, 0, 0.6064], ["S", "4c", 0.2389, 0, 0.3721], ["S", "4c", 0.2655, 0, 0.8623], ["S", "4d", 0, 0.2467, 0.6176], ["S", "4d", 0, 0.2729, 0.1295]], "relaxed_in": "r²SCAN", "starting_structure": "a calculated one, made by putting other elements into a structure from the Materials Project or the Crystallography Open Database and relaxing it with the learned potential PET-OMat"}, "values": {"band_gap_eV": 1.12, "gap_type": "indirect", "valence_top_at": "Γ", "conduction_bottom_at": "zone-boundary point k = (0.5, 0, 0.5)", "least_direct_gap_eV": 1.29, "least_direct_gap_at": "zone-boundary point k = (0.5, 0, 0.5)"}, "ground_state": {"method": "r²SCAN", "program": "dft", "energy_above_hull_meV_per_atom": 13, "band_gap_eV": 0.0, "magnetic_order": "ferromagnetic", "kind_of_order_is_decided_in_this_method": false}, "notes_on_the_results": {"notes": ["Both edges belong to the majority spin.", "HSE06's state is the lower of two that were found with the d or f orbitals filled differently, by 18 meV per atom.", "The structure was relaxed as a metal's, since r²SCAN leaves it no gap.", "The remaining notes are on the crystal's structure and ground state.", "The magnetic order is undecided, since the lowest states are too close to rank with confidence.", "The ground state's bands, in r²SCAN, touch or overlap only slightly, and that functional can close a real gap."]}, "run_times": {"this_property": ["HSE06 single point with band energies, 2 runs (13 atoms, 4×4×4 k-mesh, bands at 2 k-points, spin-polarised): 76 to 86 s each on 16 vCPUs (AMD EPYC).", "PBEsol+U single point, 6 runs (13 atoms, 16 k-points, spin-polarised): 9 to 22 s each on 4 vCPUs (AMD EPYC), summing to 90 s.", "PBEsol+U search for the lowest filling of the orbitals (13 atoms, 16 k-points, spin-polarised, light settings): 6.8 min on 4 vCPUs (AMD EPYC).", "Together these used 76 vCPU-minutes."]}}